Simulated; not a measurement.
{"formula": "RbMoF4", "space_group": "P2_1/c", "property": "orbital make-up of the electronic states", "method": {"name": "r²SCAN+U (U = 2.7 eV on Mo), with Löwdin's projections of the states", "program": "our DFT code", "known_error": "In our tests on eleven compounds of Cr to Ni, VASP's U, which acts on other orbitals than our DFT code's, gave the d states 1 to 9 points more of the valence edge, in one made the lowest empty state another band's, and moved the d states' centre up by up to 0.4 eV and the anion's p down by up to 0.6 in the five where those were compared, while another choice of orbitals often changes a share by 10 to 60% of itself."}, "notes": ["Our DFT code projects the states on free atoms' orbitals, made orthogonal by Löwdin's method, and our own script averages over energy, so counts and shares are approximate.", "A shell's centre is the mean energy of the middle 80% of its filled states, over all its element's atoms, and its marks are the means around their 10% and 90% points. Its count includes its share of the bonds, so a formally empty shell has one too.", "What a shell has below the lowest energy that is counted, as in the 2s bands of N, O and F, is left out, so its count can be short.", "Energies are from the valence-band top, and states are counted down to −12 eV, or −17 for Rb 4p. A shell may have gaps between its marks, so its centre is a mean and needn't be a level. Weight in a distant band can pull a mark far out, and the centre too.", "The U lowers the filled states of the shell that it acts on and raises the empty ones, so these figures depend on its size.", "The shares of the highest filled and the lowest empty state are means over any states that are degenerate with them. Those within 0.3 eV can differ, since a flatter band nearby can outweigh that state.", "The rest of the states lies in shells that aren't named, such as most elements' outer s, or in no orbital, as between the atoms. Most metals' empty p shells aren't projected on, so their neighbours' counts and shares take in part of that weight.", "These states are calculated without spin–orbit coupling, which would split Rb 4p.", "The remaining notes are on the crystal's structure and ground state.", "The gap in r²SCAN+U may be too narrow, but a U on Mo or W can also open a gap in a crystal that is really a metal.", "r²SCAN+U can choose the wrong magnetic order, or give one to a crystal that really has none."], "values": {"filled_shells": {"Rb 4p": {"electrons_per_atom": 6.0, "centre_eV": -9.35, "lower_mark_eV": -9.6, "upper_mark_eV": -9.1}, "Mo 4d": {"electrons_per_atom": 3.8, "centre_eV": -2.48, "lower_mark_eV": -6.2, "upper_mark_eV": -0.1}, "F 2p": {"electrons_per_atom": 5.7, "centre_eV": -4.23, "lower_mark_eV": -6.1, "upper_mark_eV": -2.8}}, "shares_within_0.3_eV_of_the_valence_band_top_percent": {"Mo 4d": 65, "F 2p": 32, "the rest": 3}, "shares_within_0.3_eV_of_the_conduction_band_bottom_percent": {"Mo 4d": 86, "F 2p": 5, "the rest": 10}, "shares_of_the_highest_filled_state_percent": {"Mo 4d": 64, "F 2p": 34, "the rest": 3}, "shares_of_the_lowest_empty_state_percent": {"Mo 4d": 86, "F 2p": 3, "the rest": 11}}, "structure": {"cell": {"a": 6.652, "b": 5.683, "c": 5.264, "beta": 87.56}, "sites": [["Rb", "2a", 0, 0, 0], ["Mo", "2d", 0.5, 0, 0.5], ["F", "4e", 0.2035, 0.077, 0.4802], ["F", "4e", 0.4244, 0.6779, 0.3368]], "relaxed_in": "r²SCAN+U (U = 2.7 eV on Mo)", "starting_structure": "a calculated one from the Alexandria database"}, "ground_state": {"method": "r²SCAN+U", "program": "our DFT code", "energy_above_hull_meV_per_atom": 1, "magnetic_order": "antiferromagnetic"}, "notes_on_the_results": {"notes": ["The highest energy at which Rb 4p holds most of the states is −9.01 eV, and the next band begins 2.05 eV above that."]}, "run_times": {"this_property": ["Our DFT code, r²SCAN+U single point with density of states (12 atoms, 100 k-points, 990-point k-mesh for the density of states, spin-polarised): 1.8 min on 16 vCPUs (Intel Xeon)."]}}